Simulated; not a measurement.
{"formula": "CaCrO(PO4)", "space_group": "C2/c", "property": "electric field gradients and quadrupole couplings", "method": {"name": "r²SCAN+U (U = 1 eV on Cr)", "program": "dft", "known_error": "In our tests on 74 crystals, none a known magnet or with a U, 83 quadrupole couplings lay typically 10% from the measured ones, but small ones can be far off, and in four salts with nearly degenerate d orbitals Fe's Mössbauer splittings were mostly 1.6 to 3 times too large."}, "notes": ["The gradients are for atoms at rest. Vzz is the tensor's principal value of largest size. A coupling is the size of eQVzz/h, for the isotope's tabulated quadrupole moment Q (Stone, IAEA, INDC(NDS)-0833, 2021). A site's number counts its element's sites in the structure's order.", "The gradients are those of the magnetic state, whose order, uneven filling of the orbitals or slight distortion can give a site a gradient or an asymmetry that the structure's symmetry forbids. Where it makes a site's atoms differ, the largest is given. An NQR line leaves out the hyperfine field of that order, which would split it.", "The remaining notes are on the crystal's structure and ground state.", "In our tests on oxides, the gap in r²SCAN with a U missed measured ones by 0.5 eV on average, and was about as often too wide as too narrow.", "r²SCAN+U can choose the wrong magnetic order, or give one to a crystal that really has none."], "caution": "Some of these results are doubtful; see the notes after them.", "values": {"sites": {"Ca": {"Vzz_1e21_V_per_m2": -6.18, "asymmetry": 0.94, "isotope": "43Ca", "quadrupole_coupling_size_MHz": 6.09, "highest_NQR_line_MHz": 1.18}, "Cr": {"Vzz_1e21_V_per_m2": -16.3, "asymmetry": 0.03, "isotope": "53Cr", "quadrupole_coupling_size_MHz": 59.3, "highest_NQR_line_MHz": 29.6}, "P": {"Vzz_1e21_V_per_m2": -0.58, "asymmetry": 0.91}, "O1": {"Vzz_1e21_V_per_m2": 5.18, "asymmetry": 0.25, "Vzz_axis": "along c", "isotope": "17O", "quadrupole_coupling_size_MHz": 3.21, "highest_NQR_line_MHz": 0.95}, "O2": {"Vzz_1e21_V_per_m2": 9.31, "asymmetry": 0.21, "Vzz_axis": "towards a neighbouring P", "isotope": "17O", "quadrupole_coupling_size_MHz": 5.76, "highest_NQR_line_MHz": 1.71}, "O3": {"Vzz_1e21_V_per_m2": 9.48, "asymmetry": 0.18, "Vzz_axis": "towards a neighbouring P", "isotope": "17O", "quadrupole_coupling_size_MHz": 5.87, "highest_NQR_line_MHz": 1.75}}}, "structure": {"cell": {"a": 6.556, "b": 8.622, "c": 6.942, "beta": 113.75}, "sites": [["Ca", "4e", 0, 0.3284, 0.25], ["Cr", "4a", 0, 0, 0], ["P", "4e", 0, 0.6813, 0.25], ["O", "4e", 0, 0.0785, 0.25], ["O", "8f", 0.1035, 0.2164, 0.6292], ["O", "8f", 0.1741, 0.4265, 0.9106]], "relaxed_in": "r²SCAN+U (U = 1 eV on Cr)", "starting_structure": "a calculated one from the Alexandria database"}, "ground_state": {"method": "r²SCAN+U", "program": "dft", "energy_above_hull_meV_per_atom": 65, "magnetic_order": "antiferromagnetic"}, "notes_on_the_results": {"notes": ["By Löwdin's projections, O1's p orbital along the axis of Vzz holds 1.60 electrons, and the two across it 1.74 each on average; O2's p orbital along the axis of Vzz holds 1.55 electrons, and the two across it 1.77 each on average; O3's p orbital along the axis of Vzz holds 1.55 electrons, and the two across it 1.78 each on average. These counts move charge from anions to cations, so they compare only between sites with like neighbours, and to about 0.03 electron. In our tests such counts followed large changes of a gradient, but not always those of about 10%.", "Where the asymmetry is near 1, Vzz's sign and axis say little."]}, "run_times": {"this_property": ["r²SCAN+U single point with electric field gradients (32 atoms, 120 k-points, spin-polarised): 30 s on 16 vCPUs (AMD EPYC).", "r²SCAN+U single point (32 atoms, 120 k-points, spin-polarised): 38 s on 16 vCPUs (AMD EPYC).", "Together these used 18 vCPU-minutes."]}}